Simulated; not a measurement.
{"formula": "DyTaO4", "space_group": "P2/c", "property": "surface energy and band edges", "of": {"face": "(1 1 -1)", "termination": "O, with 2 O at 0.20 Å beneath it as cut"}, "method": {"name": "r²SCAN on a slab, with HSE06 for the band edges that are marked so", "program": "our DFT code", "known_error": "In our tests on ten faces, ionisation energies were on average 0.4 eV off in HSE06 and 0.8 in r²SCAN, and up to 1.1 and 1.7 too low (MgO), and seven faces' affinities 0.3 and 0.4 eV off on average, and up to 0.9 and 1.2; the surface energy is untested."}, "notes": ["The band edges are the crystal's own, and leave out the face's states in the gap.", "The cut breaks 8.6 Dy–O (2.33 to 2.35 Å) and 4.3 Ta–O (1.98 Å) bonds per nm², for the two new faces together.", "The band edges leave out the 4f levels of Dy, which may really lie in the gap and set the ionisation energy or the affinity.", "The slab is bare and stoichiometric. A learned potential (PET-OMat) chose its cut and starting positions, from which r²SCAN relaxed it, with its middle held. A reconstruction may have been missed.", "The values leave out spin–orbit coupling.", "The remaining notes are on the crystal's structure and ground state.", "Dy is calculated as trivalent, with its 4f electrons held in the core, so their moment and levels are left out. Its PAW file is pslibrary's, regenerated with an added f projector that was set by agreement with VASP.", "The gap in r²SCAN is usually too narrow, but the 4f levels that are left out, above all Pr's and Tb's, can really lie inside a wide gap, and make the real one narrower still.", "The ground state's values with spin–orbit coupling are our DFT code's without it, plus the changes that VASP finds in r²SCAN, since our DFT code can't add it with our PAW files that hold 4f electrons in the core."], "structure": {"cell": {"a": 5.111, "b": 5.439, "c": 5.303, "beta": 96.5}, "sites": [["Dy", "2e", 0, 0.2351, 0.25], ["Ta", "2f", 0.5, 0.6958, 0.25], ["O", "4g", 0.2512, 0.0822, 0.599], ["O", "4g", 0.2673, 0.438, 0.9904]], "relaxed_in": "r²SCAN", "starting_structure": "a calculated one from the Materials Project", "slab": {"atoms": 72, "thickness_A": 19.0, "surface_cell": {"a": 6.94, "b": 7.46, "gamma": 116.4}}}, "values": {"surface_energy_J_per_m2": 0.99, "ionisation_energy_eV": 7.53, "electron_affinity_eV": 2.96, "ionisation_energy_hse06_eV": 8.28, "electron_affinity_hse06_eV": 2.59, "gap_at_face_eV": 4.3, "filled_surface_states_above_valence_top_eV": 0.27, "tensile_surface_stress_averaged_over_directions_N_per_m": 2.5, "outer_atoms_move_out_from_slab_middle_A": {"O": 0.09}}, "ground_state": {"method": "r²SCAN", "program": "our DFT code", "energy_above_hull_meV_per_atom": 0, "magnetic_order_without_4f_moments": "none"}, "run_times": {"this_property": ["The learned potential PET-OMat, first guess at the structure, which DFT may not use (12 atoms): 8 s on 4 vCPUs (AMD EPYC).", "The learned potential PET-OMat, screening and relaxations of candidate slabs, 3 runs (at most 128 atoms): from 59 s (1 face) to 7.3 min (12 faces) on 16 vCPUs, summing to 9.7 min.", "Our DFT code, r²SCAN relaxation in a fixed cell, 6 runs (cell with vacuum): from 25 s (24 atoms, 12 k-points, 6 steps) to 81 s (36 atoms, 12 k-points, 7 steps) on 16 vCPUs (Intel Xeon), summing to 4.5 min.", "Our DFT code, r²SCAN single point, 9 runs: from 11 s (12 atoms, 80 k-points) to 32 s (24 atoms, 16 k-points, cell with vacuum) on 4 vCPUs (Intel Xeon), summing to 3.0 min.", "Our DFT code, r²SCAN single point, 3 runs (cell with vacuum): from 16 s (72 atoms, 9 k-points) to 30 s (36 atoms, 16 k-points) on 16 vCPUs, summing to 70 s.", "Our DFT code, r²SCAN single point with band energies, 3 runs (cell with vacuum): from 37 s (36 atoms, 16 k-points, bands at 38 k-points) to 44 s (72 atoms, 9 k-points, bands at 20 k-points) on 16 vCPUs (Intel Xeon), summing to 2.1 min.", "Our DFT code, r²SCAN single point with band energies, 2 runs (12 atoms, bands at 1 k-point): 8 s (40 k-points) and 9 s (54 k-points) on 4 vCPUs (Intel Xeon).", "Our DFT code, HSE06 single point with band energies (12 atoms, 40 k-points, bands at 4 k-points): 92 s on 16 vCPUs (Intel Xeon).", "Our DFT code, HSE06 single point, 3 runs (cell with vacuum): from 2.6 min (24 atoms, 9 k-points) to 12 min (48 atoms, 4 k-points) on 16 vCPUs, summing to 21 min.", "Together these used 11 vCPU-hours.", "These runs were for 3 cuts of its faces together."]}}